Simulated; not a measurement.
{"formula": "La2CF2", "space_group": "P-3m1", "property": "surface energy and band edges", "of": {"face": "(0 1 -1 2)", "termination": "LaF, with C at 0.25 Å beneath it as cut"}, "method": {"name": "r²SCAN on a slab, with HSE06 for the band edges that are marked so", "program": "dft", "known_error": "In our tests on ten faces, ionisation energies were on average 0.4 eV off in HSE06 and 0.8 in r²SCAN, and up to 1.1 and 1.7 too low (MgO), and seven faces' affinities 0.3 and 0.4 eV off on average, and up to 0.9 and 1.2; the surface energy is untested."}, "notes": ["The cut breaks 10.5 La–F (2.55 to 2.66 Å) and 5.3 La–C (2.72 Å) bonds per nm², for the two new faces together.", "The slab is bare and stoichiometric. A learned potential (PET-OMat) chose its cut and starting positions, from which r²SCAN relaxed it, with its middle held. A reconstruction may have been missed."], "values": {"surface_energy_J_per_m2": 0.61, "ionisation_energy_eV": 2.85, "electron_affinity_eV": 1.81, "ionisation_energy_hse06_eV": 3.22, "electron_affinity_hse06_eV": 1.65, "gap_at_face_eV": 1.04, "tensile_surface_stress_averaged_over_directions_N_per_m": 1.0, "outer_atoms_move_out_from_slab_middle_A": {"F": 0.06, "La": -0.12}}, "structure": {"cell": {"a": 3.948, "c": 6.756}, "sites": [["La", "2d", "1/3", "2/3", 0.219], ["C", "1a", 0, 0, 0], ["F", "2d", "1/3", "2/3", 0.6133]], "relaxed_in": "r²SCAN", "starting_structure": "a calculated one from the Open Quantum Materials Database", "slab": {"atoms": 45, "thickness_A": 21.6, "surface_cell": {"a": 3.95, "b": 9.61, "gamma": 90.0}}}, "ground_state": {"method": "r²SCAN", "program": "dft", "energy_above_hull_meV_per_atom": 4, "magnetic_order": "none"}, "notes_on_the_results": {"notes": ["The remaining notes are on the crystal's structure and ground state.", "At its size, the gap in r²SCAN is typically 20 to 40% too narrow, by our tests, and can be under half the real one."]}, "run_times": {"this_property": ["The learned potential PET-OMat, first guess at the structure, which DFT may not use (5 atoms): 9 s on 4 vCPUs (AMD EPYC).", "The learned potential PET-OMat, screening and relaxations of candidate slabs, 3 runs (at most 128 atoms): from 36 s (1 face) to 3.3 min (12 faces) on 16 vCPUs (AMD EPYC), summing to 4.7 min.", "r²SCAN relaxation in a fixed cell, 2 runs (25 k-points, cell with vacuum): 13 s (10 atoms, 5 steps) and 15 s (15 atoms, 2 steps) on 4 vCPUs (Intel Xeon).", "r²SCAN relaxation in a fixed cell, 4 runs (cell with vacuum): from 20 s (30 atoms, 10 k-points, 5 steps) to 57 s (45 atoms, 10 k-points, 6 steps) on 16 vCPUs (Intel Xeon), summing to 2.4 min.", "r²SCAN single point, 9 runs: from 7 s (5 atoms, 144 k-points) to 60 s (25 atoms, 18 k-points, cell with vacuum) on 4 vCPUs (Intel Xeon), summing to 3.6 min.", "r²SCAN single point, 3 runs (18 k-points, cell with vacuum): from 28 s (30 atoms) to 42 s (35 atoms) on 16 vCPUs (Intel Xeon), summing to 1.7 min.", "r²SCAN single point with band energies, 3 runs: from 6 s (5 atoms, 81 k-points, bands at 1 k-point) to 26 s (15 atoms, 36 k-points, bands at 16 k-points, cell with vacuum) on 4 vCPUs (Intel Xeon), summing to 40 s.", "r²SCAN single point with band energies, 2 runs (18 k-points, cell with vacuum): 60 s (35 atoms, bands at 32 k-points) and 71 s (45 atoms, bands at 21 k-points) on 16 vCPUs (Intel Xeon).", "HSE06 single point with band energies (5 atoms, 196 k-points, bands at 1 k-point): 15 s on 16 vCPUs (Intel Xeon).", "HSE06 single point, 3 runs (cell with vacuum): from 12 s (10 atoms, 16 k-points) to 97 s (25 atoms, 8 k-points) on 16 vCPUs (Intel Xeon), summing to 3.3 min.", "Together these used 4.2 vCPU-hours.", "These runs were for 3 cuts of its faces together."]}}